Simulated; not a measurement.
{"formula": "MgSiO3", "space_group": "C2/c", "property": "electronic permittivity and Born charges", "method": {"name": "HSE06 perturbation theory, with the ions held, on the structure from r²SCAN", "program": "dft", "known_error": "In our tests of HSE06 on 19 crystals without moments, the electronic permittivity was typically 2% from the measured one, and at worst 35% too low."}, "notes": ["The indices and the reflectance, at normal incidence, hold well below the gap and above the vibrations, and the polarisability is by Clausius and Mossotti's relation. A single permittivity is a mean over directions, and the single index and the reflectance follow from the mean electronic permittivity. The principal indices are listed lowest first, and the birefringence is their spread.", "Tensors have x along a and y in the plane of a and b, and a Born tensor is that of the atom at its site's listed position, with a row for each direction of the field. An element's sites are numbered in the structure's order.", "The structure's stability wasn't tested in HSE06.", "The remaining notes are on the crystal's structure and ground state.", "The gap in r²SCAN is typically 20 to 30% too narrow, by our tests."], "values": {"electronic_permittivity": 2.63, "refractive_index": 1.62, "principal_refractive_indices": [1.618, 1.618, 1.626], "birefringence": 0.009, "reflectance_below_the_gap": 0.056, "electronic_polarisability_Å3_per_formula_unit": 4.51, "electronic_permittivity_tensor": [[2.62, 0, 0.01], [0, 2.62, 0], [0.01, 0, 2.64]], "born_charges_e": [{"site": "Mg1", "mean": 2.15, "tensor": [[2.19, 0, 0.02], [0, 2.17, 0], [0, 0, 2.09]]}, {"site": "Mg2", "mean": 2.1, "tensor": [[2.11, 0, 0.22], [0, 2.11, 0], [0.19, 0, 2.07]]}, {"site": "Si", "mean": 3.15, "tensor": [[3.05, 0.11, -0.15], [-0.01, 3.05, 0.11], [-0.13, 0.3, 3.35]]}, {"site": "O1", "mean": -1.77, "tensor": [[-2.11, 0.01, -0.24], [0.1, -1.53, 0.02], [-0.24, -0.05, -1.66]]}, {"site": "O2", "mean": -1.71, "tensor": [[-1.62, -0.43, -0.03], [-0.44, -1.96, -0.1], [-0.04, -0.06, -1.57]]}, {"site": "O3", "mean": -1.8, "tensor": [[-1.48, -0.46, 0.3], [-0.4, -1.71, 0.57], [0.32, 0.61, -2.21]]}]}, "measured": ["Measured on MgSiO3 (Pbca): electronic permittivity 2.69 (along b, 60 K, polarised infrared reflectance).", "Measured on MgSiO3 (Pbca): electronic permittivity 2.66 (along c, 60 K, polarised infrared reflectance).", "Measured on MgSiO3 (clinoenstatite): refractive index 1.66 (at 589 nm, single listed index).", "Measured on MgSiO3 (clinoenstatite): refractive index 1.66 (at 589 nm, single value).", "Measured on MgSiO3 (phase not stated): refractive index 1.65 (at 589 nm).", "Measured on MgSiO3 (enstatite, Pbca): size of the birefringence 0.009 (single crystal, at 589 nm, natural mineral, gamma minus alpha).", "Measured on Mg2Si2O6 (enstatite (orthorhombic), Pbca): size of the birefringence 0.009."], "structure": {"cell": {"a": 10.063, "b": 8.719, "c": 5.309, "beta": 112.49}, "sites": [["Mg", "4e", 0, 0.0977, 0.25], ["Mg", "4e", 0, 0.7378, 0.25], ["Si", "8f", 0.2081, 0.4097, 0.2038], ["O", "8f", 0.1183, 0.0931, 0.6648], ["O", "8f", 0.1223, 0.2521, 0.1579], ["O", "8f", 0.1513, 0.4709, 0.8826]], "relaxed_in": "r²SCAN", "starting_structure": "a calculated one from the Materials Project"}, "ground_state": {"method": "r²SCAN", "program": "dft", "energy_above_hull_meV_per_atom": 7, "magnetic_order": "none"}, "notes_on_the_results": {"notes": ["The remaining notes are on the crystal's structure and ground state.", "The crystal lies 7 meV per atom above another structure of this formula, a measured one (COD 1548551) in space group P2_1/c."]}, "run_times": {"this_property": ["HSE06 single point (20 atoms, 12 k-points): 18 s on 16 vCPUs (Intel Xeon).", "HSE06 DFPT permittivity and Born charges with their ground state (20 atoms, 12 k-points): 87 s on 16 vCPUs (AMD EPYC).", "Together these used 28 vCPU-minutes."]}}